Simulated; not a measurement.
{"formula": "BaTiF6", "space_group": "Fm-3m", "property": "refractive index and optical absorption", "method": {"name": "r²SCAN by independent particles, moved to HSE06's gap, without excitons, local fields, phonons or spin–orbit coupling", "program": "dft", "known_error": "In our tests on 54 crystals with direct gaps over 1.2 eV, it missed the refractive index measured below the gap by 3% on average, while Abbe numbers were about a quarter too high, and absorption near the edge was often only half the measured."}, "notes": ["The onsets share the error of HSE06's gap. We have no test on such crystals, and in our tests on other compounds of early transition metals HSE06 was usually wider than the measured gap, mostly an edge of absorption, by 0.4 to 1.0 eV.", "The remaining notes are on the crystal's structure and ground state.", "The gap of a halide in r²SCAN is typically 25 to 35% too narrow, by our tests."], "values": {"refractive_index_at_long_wavelengths": 1.4, "electronic_permittivity": 1.97, "refractive_index_at_589_nm": 1.42, "abbe_number": 54, "onset_of_direct_absorption_at_1_per_μm_eV": 7.35, "onset_above_band_gap_eV": 0.14, "onset_of_direct_absorption_at_10_per_μm_eV": 7.7, "direct_absorption_at_589_nm_per_μm": 0, "efficiency_of_an_ideal_solar_cell_0.5_μm_thick_by_direct_absorption_percent": 0.0}, "structure": {"cell": {"a": 8.936}, "sites": [["Ba", "4a", 0, 0, 0], ["Ti", "4b", 0.5, 0.5, 0.5], ["F", "24e", 0.2905, 0, 0]], "relaxed_in": "r²SCAN", "starting_structure": "a calculated one from the Alexandria database"}, "ground_state": {"method": "r²SCAN", "program": "dft", "energy_above_hull_meV_per_atom": 71, "magnetic_order": "none"}, "notes_on_the_results": {"notes": ["Every transition is moved up by 1.67 eV, which makes the least direct gap 7.21 eV, as in HSE06. That is also its band gap, to within 0.02 eV.", "The transition across r²SCAN's least direct gap, at Γ, is forbidden or nearly so: its Kane energy 2|p|²/m is under 0.01 eV. The first transition at that point whose mean Kane energy is 1 eV or more lies 0.53 eV higher.", "Up to 14 eV, the mean ε₂, smoothed by 0.1 eV, has 6 peaks, of which the lowest in energy and the most prominent are 6.8 at 7.9 eV, 0.78 at 8.7 eV, 3.7 at 10.3 eV and 2.8 at 11.2 eV.", "The remaining notes are on the crystal's structure and ground state.", "The crystal lies 71 meV per atom above another structure of this formula, one from the Materials Project in space group R-3m."]}, "run_times": {"this_property": ["HSE06 single point with band energies (8 atoms, 3×3×3 k-mesh, bands at 3 k-points): 7 s on 16 vCPUs (AMD EPYC).", "r²SCAN single point with independent-particle optics (8 atoms, 5×5×5 k-mesh, 79 bands, k·p interpolation between the k-points): 17 s on 4 vCPUs (AMD EPYC).", "r²SCAN single point with independent-particle optics (8 atoms, 5×5×5 k-mesh, 1 k-point for the optics, 32 empty bands): 7 s on 4 vCPUs (AMD EPYC).", "Together these used 3.5 vCPU-minutes."]}}